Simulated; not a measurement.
{"formula": "KNpMoO6", "space_group": "P-31c", "property": "band gap", "method": {"name": "HSE06, without phonons or spin–orbit coupling", "program": "dft", "known_error": "We have no test on such magnets, and in our tests on four magnetic dioxides of actinides HSE06 missed the measured gap by 0.3 eV on average."}, "notes": ["The least direct gap is taken within one spin.", "HSE06's band edges were sought on its k-mesh, at points where the ground state's bands lie at or near their edges, and where its own levels pointed to a narrower gap. So a place that symmetry doesn't fix is usually taken from those bands, and is only rough.", "HSE06 with spin–orbit coupling isn't set up here for magnets.", "Spin–orbit coupling, which is left out, splits a partly filled f shell, and may change this gap markedly.", "Coordinates of k are in the reciprocal axes of the conventional cell.", "The remaining notes are on the crystal's structure and ground state.", "A partly filled 5f shell has several states in r²SCAN, and a calculation can end in one that is up to 0.1 eV per atom above the lowest, with another gap and another ranking of the magnetic orders.", "The ground state's moments on neptunium are the spins alone, without the orbital moments that spin–orbit coupling brings. The real moments on neptunium, and their order, may be quite different, or they may vanish.", "r²SCAN puts the filled 5f levels of neptunium too high and the empty ones too low, which can close a gap, and then makes its magnetic order unreliable.", "Without a U, r²SCAN can turn an insulating oxide or halide with moments into a metal.", "r²SCAN can give a metal moments that are too large, or that the real one lacks, and can choose the wrong order."], "caution": "Some of these results are doubtful; see the notes after them.", "values": {"band_gap_eV": 1.95, "gap_type": "indirect", "valence_top_at": "Γ", "conduction_bottom_at": "near k = (0.4, 0, 0)", "least_direct_gap_eV": 2.0, "least_direct_gap_at": "near k = (0.4, 0, 0)", "band_gap_with_spin_orbit_eV": null}, "structure": {"cell": {"a": 5.475, "c": 11.511}, "sites": [["K", "2b", 0, 0, 0], ["Np", "2c", "1/3", "2/3", 0.25], ["Mo", "2d", "2/3", "1/3", 0.25], ["O", "12i", 0.019, 0.39, 0.6571]], "relaxed_in": "r²SCAN", "starting_structure": "a calculated one from the Alexandria database"}, "ground_state": {"method": "r²SCAN", "program": "dft", "energy_above_hull_meV_per_atom": 144, "band_gap_eV": 0.0, "band_gap_with_spin_orbit_eV": 0.0, "magnetic_order": "ferromagnetic", "kind_of_order_is_decided_in_this_method": false}, "notes_on_the_results": {"notes": ["Both edges belong to the majority spin.", "HSE06's state is the lower of two that were found with the d or f orbitals filled differently, by 27 meV per atom.", "HSE06 can hold up moments and open a false gap in a compound of a 4d or 5d metal that is really a metal, as many ruthenates and molybdates are.", "The structure was relaxed as a metal's, since r²SCAN leaves it no gap.", "The remaining notes are on the crystal's structure and ground state.", "The magnetic order is undecided, since the lowest states are too close to rank with confidence.", "Spin–orbit coupling takes the ground state's density of states at the Fermi level from 0.10 to 0.26 per eV per atom."]}, "run_times": {"this_property": ["HSE06 single point with band energies (18 atoms, 75 k-points, bands at 5 k-points, spin-polarised): 6.8 min on 16 vCPUs (Intel Xeon).", "HSE06 single point with band energies (18 atoms, 75 k-points, bands at 5 k-points, spin-polarised): 17 min on 32 vCPUs (Intel Xeon).", "PBEsol+U single point, 6 runs (18 atoms, 12 k-points, spin-polarised): 13 s to 2.0 min each on 4 vCPUs (Intel Xeon), summing to 5.6 min.", "PBEsol+U search for the lowest filling of the orbitals (18 atoms, 12 k-points, spin-polarised, light settings): 5.0 min on 4 vCPUs (Intel Xeon).", "Together these used 11 vCPU-hours."]}}